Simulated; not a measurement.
{"formula": "Ti5SnSb2", "space_group": "I4/mcm", "property": "a calculation that gave no result", "of": {"calculation": "magnetocrystalline anisotropy", "settings": {"functional": "r2SCAN", "self-consistent": false}}, "method": {"name": "magnetocrystalline anisotropy, for the crystal as relaxed in r²SCAN", "program": "dft"}, "caution": "The crystal's structure or ground state is in some doubt; see the notes after the results.", "structure": {"cell": {"a": 10.507, "c": 5.41}, "sites": [["Ti", "4b", 0, 0.5, 0.25], ["Ti", "16k", 0.0777, 0.2289, 0], ["Sn", "4a", 0, 0, 0.25], ["Sb", "8h", 0.1635, 0.6635, 0]], "relaxed_in": "r²SCAN", "starting_structure": "a calculated one, made by putting other elements into a structure from the Materials Project or the Crystallography Open Database and relaxing it with the learned potential PET-OMat"}, "ground_state": {"method": "r²SCAN", "program": "dft", "energy_above_hull_meV_per_atom": 0, "magnetic_order": "ferromagnetic", "kind_of_order_is_decided_in_this_method": false}, "notes_on_the_results": {"notes": ["The anisotropy is not settled, since the spins' response to spin–orbit coupling could not be solved.", "The remaining notes are on the crystal's structure and ground state.", "The magnetic order is undecided, since the lowest states are too close to rank with confidence. DFT often gives a metal weak moments that the real one lacks, so this one's may not be real."]}, "run_times": {"this_calculation": ["r²SCAN single point with force-theorem magnetic anisotropy, stopped by an error (16 atoms, 192 k-points, spin-polarised): 2.0 min on 16 vCPUs (AMD EPYC)."]}}